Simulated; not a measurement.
{"molecule": "RhCl2(NH2)", "what": "The cross section and rate for the ionisation of amidodichlororhodium by electrons, with its polarisability, in the gas", "formula": "H2Cl2NRh", "ligands": {"NH2": "amido"}, "about": "Each species is calculated as one molecule in vacuum, in its lowest form found. Molecules are chosen to fill series, and some have never been made.", "series": ["The ions of MCl2(NH2), in the gas", "The ions of Rh(NH2)X2, in the gas", "The ions of RhCl2X, in the gas", "The ions of RhClₙ(NH2), in the gas", "The ions of RhCl₃₋ₙ(NH2)ₙ, in the gas"], "method": {"structure": "The lowest form found of the neutral, a singlet, from starts that the learned potential OrbMol-v2 proposed. It was relaxed in ωB97X-D3(BJ), in PySCF.", "cross_section": "The binary-encounter-Bethe (BEB) model of Kim and Rudd (Phys. Rev. A 50, 3954), a formula with no fitted constant, on the binding and kinetic energies of Hartree–Fock orbitals from PySCF 2.15.1. Those are in def2-TZVP. The level with the largest share (71%) of the orbital that ωB97X-D3(BJ)'s ion lacks is moved to ωB97M-V's vertical ionisation energy, as is any that lies above that, and the others keep Hartree–Fock's energies, which are often too deep. The rates depend strongly on those levels, so they're rougher than the peak. It's the total over all the ions that a collision gives, but leaves out excitation followed by autoionisation. Orbitals of like energies are listed together. Atoms beyond Ne have that basis uncontracted, and SBKJC core potentials, after Huo and Kim (Chem. Phys. Lett. 319, 576). Ionisation from those cores is left out.", "on_G₀W₀'s_levels": "The same sum, on ωB97X-D3(BJ)'s orbitals in that basis, with their binding energies from PySCF's G₀W₀ (density-fitted, by analytic continuation), and with no level moved. Each estimates a band of the photoelectron spectrum, without spin–orbit coupling, though beyond about 20 eV a real band often breaks up into satellites. Levels that DFT puts deeper than 40 eV only keep DFT's energies, and are marked so. A level's make-up is Löwdin's, in the free atoms' orbitals.", "dipole_and_polarisability": "ωB97M-V without its VV10 term, in PySCF, with all electrons in x2c-TZVPPall and diffuse functions. The polarisability is the electronic part alone, from the dipole in small static fields."}, "checks_against_measurements": ["On 1 measured peak cross section of a transition metal's compound, BEB on Hartree–Fock's levels is off by 0.30 Å² (2.0%), but that is too few to judge. BEB on G₀W₀'s levels is off by 9.7%.", "The rates, and the cross sections away from the peak, aren't checked.", "On 23 measured first photoelectron bands of transition metals' compounds (mostly closed shells), G₀W₀ is off by a mean of 0.25 eV (2.6%) and at most 0.7 eV, which passes the limit of 5% that was set beforehand. Their deeper levels aren't checked.", "On 16 measured polarisabilities (of hydrides, halides, three metallocenes and OsO4), ωB97M-V is off by a mean of 0.31 Å³ (3.6%), which passes the limit of 6% that was set beforehand, as do its trends. It had no case like this one, so this counts as unchecked."], "doubts": ["Some of these results are doubtful; see the notes after them."], "vertical_ionisation_energy_eV": {"ωB97M-V": 9.35, "PBE0-D3(BJ)": 9.08, "r²SCAN-D4": 8.74, "B2GP-PLYP-D3(BJ)": 9.53, "CCSD(T)": 9.33}, "Hartree–Fock_orbitals_[binding_eV,kinetic_eV,electrons]": [[11.1, 44.6, 2], [11.3, 53.0, 2, "moved to the ionisation energy"], [11.8, 28.2, 2], [12.1, 35.0, 2], [12.8, 23.2, 2], [12.9, 30.0, 2], [14.6, 65.8, 2], [15.1, 57.9, 2], [15.5, 41.4, 2], [15.6, 45.9, 2], [18.1, 51.3, 2], [20.6, 38.5, 2], [28.9, 16.0, 4], [32.5, 53.1, 2], [67.4, 65.3, 6], [105.0, 43.5, 2], [425.8, 601.9, 2]], "BEB_cross_section_Å²": {"10 eV": 0.0709, "12 eV": 0.396, "15 eV": 1.85, "20 eV": 4.81, "30 eV": 8.91, "50 eV": 12.4, "70 eV": 13.2, "100 eV": 13.0, "200 eV": 10.5, "500 eV": 6.29, "1000 eV": 3.84}, "its_peak": {"eV": 78, "Å²": 13.3}, "BEB_rate_coefficient_for_Maxwellian_electrons_m³_per_s": {"kT = 2 eV": {"value": 2.9e-16, "with_the_methods'_highest_and_lowest_ionisation_energies": [2.8e-16, 3.6e-16]}, "kT = 3 eV": {"value": 2.5e-15, "with_the_methods'_highest_and_lowest_ionisation_energies": [2.5e-15, 2.8e-15]}, "kT = 5 eV": {"value": 1.7e-14, "with_the_methods'_highest_and_lowest_ionisation_energies": [1.7e-14, 1.8e-14]}, "kT = 10 eV": {"value": 9e-14, "with_the_methods'_highest_and_lowest_ionisation_energies": [8.9e-14, 9.3e-14]}}, "on_G₀W₀'s_levels": {"G₀W₀_levels_[binding_eV,kinetic_eV,electrons,make-up]": [[9.3, 56.6, 2, "51% Cl 3p, 49% Rh 4d"], [9.3, 60.3, 2, "70% Rh 4d"], [10.2, 58.0, 2, "55% Rh 4d, 41% Cl 3p"], [11.1, 28.7, 2, "81% Cl 3p"], [11.9, 24.1, 2, "91% Cl 3p"], [12.0, 31.1, 2, "63% Cl 3p, 35% N 2p"], [12.0, 41.1, 2, "58% Cl 3p, 38% Rh 4d"], [12.4, 43.7, 2, "51% Rh 4d, 49% Cl 3p"], [13.7, 36.6, 2, "63% Cl 3p, 29% Rh 4d"], [14.2, 45.7, 2, "44% Rh 4d, 29% Cl 3p"], [16.4, 53.9, 2, "57% N 2p, 30% Rh 4d"], [18.7, 38.2, 2, "64% N 2p, 27% H 1s"], [24.5, 16.2, 4, "92% Cl 3s"], [28.1, 54.0, 2, "64% N 2s, 27% H 1s"], [57.2, 65.6, 2, "100% Rh 4p", "DFT's"], [59.3, 65.3, 4, "98% Rh 4p", "DFT's"], [92.0, 44.0, 2, "98% Rh 4s", "DFT's"], [394.6, 601.4, 2, "100% N 1s", "DFT's"]], "BEB_cross_section_Å²": {"10 eV": 0.151, "12 eV": 0.851, "15 eV": 3.1, "20 eV": 6.67, "30 eV": 11.4, "50 eV": 15.1, "70 eV": 15.9, "100 eV": 15.4, "200 eV": 12.3, "500 eV": 7.27, "1000 eV": 4.41}, "its_peak": {"eV": 73, "Å²": 15.9}, "BEB_rate_coefficient_for_Maxwellian_electrons_m³_per_s": {"kT = 2 eV": 5.1e-16, "kT = 3 eV": 4e-15, "kT = 5 eV": 2.4e-14, "kT = 10 eV": 1.2e-13}, "agreement": "Its first level, at 9.26 eV, is 1% below ωB97M-V's vertical ionisation energy without its spin–orbit shift. Its peak is 20% above that on Hartree–Fock's levels, and its rate at kT = 3 eV is 58% above theirs."}, "in_ωB97M-V": {"dipole_moment_D": 4.53, "mean_polarisability_Å³": 11.9}, "atoms_in_ωB97X-D3(BJ)_Å": "Rh 0.000 0.000 0.000; Cl -1.997 0.455 -0.739; Cl 0.655 0.479 2.020; N 1.138 -0.790 -1.088; H 1.759 -0.260 -1.689; H 1.208 -1.800 -1.146", "notes_on_the_results": {"doubts": ["The methods disagree on the spin of RhCl2(NH2): the triplet is lower in ωB97M-V, by up to 0.02 eV. The relaxed RhCl2(NH2) is taken as the singlet in every method.", "In the reference determinant of B2GP-PLYP-D3(BJ), RhCl2(NH2)⁺ at the neutral's structure is a mixture of spins (⟨S²⟩ is 1.09, against 0.75 for a pure doublet), which makes B2GP-PLYP-D3(BJ) less sure.", "In B2GP-PLYP-D3(BJ), RhCl2(NH2)⁺ at the neutral's structure slid away from the electronic state that it started in."]}, "run_times": ["ωB97X-D3(BJ) relaxations of a neutral species, with its vibrations, and its single points in four functionals and with spin–orbit coupling, and its ions at that structure, its Hartree–Fock orbitals and its dipole in small fields, in PySCF (6 atoms): 962 s on 4 vCPUs (AMD EPYC).", "ωB97X-D3(BJ) single points of a neutral and its cation, with the neutral's Hartree–Fock orbitals and G0W0 levels, in PySCF (6 atoms): 50 s on 4 vCPUs (AMD EPYC)."]}